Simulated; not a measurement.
{"formula": "TiSi", "space_group": "Pnma", "property": "relaxed structure and ground state", "method": {"name": "r²SCAN0", "program": "dft", "in_general": "The crystal is relaxed with density functional theory in a plane-wave PAW code, using r²SCAN0, a hybrid of r²SCAN with a quarter of exact exchange, with spin. DFT starts from a learned potential's guess (PET-MAD or PET-OMat) where that lies near the starting structure, and from the starting structure too where the guess goes far. A few collinear magnetic orders are tried wherever a moment survives, and the relaxation keeps the starting symmetry unless such an order lowers it. All this is at 0 K, for perfectly ordered crystals, without zero-point energy, spin–orbit coupling, a Hubbard U or long-range dispersion forces. Here r²SCAN relaxes each crystal first and searches its magnetic orders. r²SCAN0 then relaxes it again on a coarser k-mesh, and its energy is corrected to the usual mesh by the change that r²SCAN shows between the two. In HSE06, where we tested it, that leaves an error of about 2 meV per atom in an insulator, and up to 20 in a metal. Where both functionals give a crystal no moments and a gap of over 0.15 eV, and r²SCAN shows that the coarser mesh displaces its structure, that is corrected in the same way."}, "notes": ["r²SCAN0 began from r²SCAN's result, and ran on a coarser k-mesh. Its energy is corrected to the usual mesh by the change that r²SCAN shows between the two, which in a metal leaves it uncertain by 5 to 20 meV per atom."], "values": {"volume_Å3_per_atom": 14.42, "density_g_per_cm3": 4.37, "formation_energy_eV_per_atom": -0.81, "band_gap_eV": 0.0, "magnetic_order": "none"}, "structure": {"cell": {"a": 6.438, "b": 3.614, "c": 4.957}, "sites": [["Ti", "4c", 0.1764, 0.25, 0.1293], ["Si", "4c", 0.0436, 0.25, 0.6458]], "relaxed_in": "r²SCAN0", "starting_structure": "a calculated one from the Materials Project", "before_relaxation": {"space_group": "Pnma", "cell": {"a": 6.512, "b": 3.632, "c": 4.993}, "sites": [["Ti", "4c", 0.1757, 0.25, 0.1282], ["Si", "4c", 0.0439, 0.25, 0.6446]]}}, "notes_on_the_results": {"notes": ["Relaxed TiSi: space group Pnma, 8 atoms in the primitive cell, 14.42 Å³ per atom, 4.37 g/cm³", "Neighbours: Ti has 7 Si at 2.54 to 2.73 Å and 8 Ti (2 at 3.17, 4 at 3.21 and 2 at 3.43 Å). Si has 2 Si at 2.38 Å and 7 Ti at 2.54 to 2.73 Å.", "Formation energy: −0.810 eV per atom, from ω-Ti (space group P6/mmm, ferrimagnetic in the lowest state that our search found in r²SCAN0, unlike the real metal; r²SCAN0 puts this form 99 meV per atom lower than hcp Ti) and Si (space group Fd-3m).", "Magnetism: no moments. No lower state with moments came from a search in r²SCAN, or from a start with high spins in r²SCAN0.", "r²SCAN had relaxed the crystal to 14.74 Å³ per atom.", "Band gap (r²SCAN0): none, so it is a metal."]}, "run_times": {"this_calculation": ["r²SCAN single point, 7 runs (8 atoms): from 9 s (80 k-points, spin-polarised) to 16 s (768 k-points) on 4 vCPUs (Intel Xeon), summing to 77 s.", "r²SCAN relaxation, 2 runs (8 atoms): 14 s (320 k-points, 6 steps) and 27 s (700 k-points, 4 steps) on 4 vCPUs (Intel Xeon 6975P-C).", "r²SCAN0 single point, 3 runs (8 atoms, 108 k-points): from 50 s to 4.6 min (spin-polarised) on 16 vCPUs (Intel Xeon), summing to 7.0 min.", "r²SCAN0 single point, with its SCF unconverged (8 atoms, 108 k-points, spin-polarised): 51 s on 16 vCPUs (AMD EPYC).", "r²SCAN0 relaxation (8 atoms, 108 k-points, 5 steps): 1.9 min on 16 vCPUs (AMD EPYC).", "Together these used 2.7 vCPU-hours."]}}